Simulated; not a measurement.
{"material": "amorphous SiO₂/largely crystalline HfO₂ with an oxide layer of Tm, at 10.9×10¹⁴ cations/cm²", "family": "thinner and thicker dipole layers between amorphous silica and largely crystalline hafnia", "design": {"dopant": "Tm", "codopant": null, "share": 50, "cations": 12}, "added_cations_1e14_per_cm2": {"Tm": 10.88}, "method": "Learned potentials made this structure. NEP89 quenched the two films, and PET-MAD relaxed them, and then, with every mass set to 25 u, melted the middle of the stack at 5000 K, held it at 3200 K for 4.5 ps, cooled it to 1400 K in 9 ps and then to 100 K, and relaxed it. r²SCAN in our DFT code at 500 eV (PAW, Γ point, dipole correction) then relaxed it for up to 12 steps, towards 0.12 eV/Å. Atoms tagged 0 stayed where the potentials put them, and those tagged 2 moved as one body. The undoped stacks' and crystalline oxides' values were calculated beforehand in our DFT code, with the same PAW files. A threshold shift is the vacuum step of a blank, which is the same stack with a layer of HfO₂, less this stack's. The learned potential is poor for open 4f shells, so it melted Lu in place of Tm, and only the DFT relaxation tells the two apart. There Tm is trivalent, with its 4f electrons held in the core, so their levels are left out of the gap. The blank's layer has as many cations as this one. What HSE06 adds to the blank is taken from a blank with eight. No cell was tested for whether bonds still join the silica to the hafnia.", "check_against_measurements": "At this dose the method failed its check. With La, Al and Y, mean shifts from the blank were 0.37 V off, where predicting no shift gives 0.29, though the three came out in the measured order. From the stack with no layer, which wasn't the check's zero, they were 0.20 V off. The measured values were interpolated or scaled from other doses, and the other elements and quantities are unchecked at this one. No measured shift was compared for Tm.", "limits": "There is no silicon channel, gate metal or fixed charge, and the layer was put at the interface by hand. The potentials have no explicit long-range electrostatics. PET-MAD's energies favour large dipoles more than r²SCAN's do, so it probably exaggerates differences between layers. The slab's free faces can set its gap. The melt's height is fixed by an assumed volume for each oxide, which the added thickness mostly repeats.", "note": "This is one small glass. Its step scatters from glass to glass by 0.6 to 1.2 V, depending on the layer, so only the mean of many is a prediction. A state's shares are as our DFT code divides it among the atoms, and another division would give other shares.", "caution": "Some of these results are doubtful; see the notes after them.", "zero_of_the_shifts": "The blank only adds HfO₂ to HfO₂, which should shift nothing, yet its vacuum step lies 0.41 ± 0.05 V from that of the stack with no layer, for an unknown cause. So the zero of these shifts is unsure by about that much, and those from the blank were mostly more negative than the measured ones. This layer's mean shift is negative from the blank and positive from the stack with no layer, so the calculation doesn't show which way it moves a threshold.", "threshold_shift_of_all_cells_V": {"mean": -0.392, "standard_error": 0.08, "cells": 128, "mean_from_the_stack_with_no_layer": 0.018}, "r2SCAN": {"vacuum_step_hafnia_less_silica_eV": -0.896, "slab_gap_eV": 4.119, "highest_filled_state_shares": {"O": 0.94, "Si": 0.0, "Hf": 0.04, "Tm": 0.01}, "lowest_empty_state_shares": {"O": 0.64, "Si": 0.06, "Hf": 0.07, "Tm": 0.23}, "threshold_shift_V": -0.246, "largest_force_left_eV_per_angstrom": 0.075, "dopants": {"Tm": {"effective_coordination_number": 5.33, "oxygen_bond_angstrom": 2.213, "share_of_its_oxygens_on_Si": 0.39, "share_of_its_oxygens_on_Hf": 0.5}}, "Si_O_Si_bridges": 40, "oxygens_on_one_Si": 16, "O_O_bonds": 0}, "structure_from_the_learned_potentials": {"cell_angstrom": [10.5, 10.5, 31.0], "elements": "O O O O O O Si O Si Si Si O O O O O Si Si Si O O O O O O Si Si Si O O O Si O O O O Si O O O O Si O O O O Si Si O O Si Si O O Si O O O O O Si Si Si Si O O O Si O O O Si O O Hf O O Hf O Hf O O O Hf O Hf O O O O Hf O Hf Hf Hf Hf O O O O O O Hf O O O Hf O Hf O O O O Hf O O Hf Hf O O O Hf O O Hf O Hf O O O Hf Hf O O O Hf Hf O O O O Hf O O O O Tm O O Tm Tm O O Tm O O O Tm Tm O O O O Tm Tm O O Tm O Tm Tm O Tm O", "tags": "101110011011010001010010011000100001011110010000100011110011111001010101211122122221221112212111211211222111121122221212211221122111221221112221111111111111111111111111111111", "positions_angstrom": [[7.902, 2.565, 10.077], [5.072, 6.774, 6.702], [3.1, 4.23, 10.828], [8.906, 6.134, 12.635], [2.878, 8.593, 11.58], [7.881, 7.636, 6.365], [1.552, 8.604, 6.708], [5.868, 9.456, 10.793], [3.076, 5.596, 9.929], [4.148, 9.952, 6.54], [6.122, 10.365, 12.118], [2.834, 6.619, 13.249], [2.979, 3.093, 6.61], [4.662, 10.495, 12.893], [3.766, 5.393, 8.432], [9.77, 1.144, 8.797], [4.413, 2.364, 6.841], [10.301, 1.203, 16.907], [8.202, 1.289, 9.201], [4.085, 6.54, 10.776], [1.189, 4.68, 8.191], [5.832, 3.13, 6.533], [3.56, 2.354, 12.578], [2.469, 7.542, 7.572], [9.342, 5.638, 5.644], [3.799, 7.362, 12.158], [3.421, 0.81, 12.142], [9.357, 4.074, 6.091], [6.7, 7.83, 8.557], [0.802, 9.751, 7.571], [1.539, 6.25, 9.974], [0.252, 5.694, 9.052], [4.373, 0.968, 5.993], [9.897, 6.681, 8.052], [2.63, 5.498, 6.109], [5.23, 7.502, 12.908], [3.447, 0.871, 8.994], [7.936, 3.949, 12.129], [0.817, 9.863, 10.186], [5.578, 3.549, 11.13], [8.027, 8.004, 10.903], [7.42, 2.819, 6.813], [1.883, 1.278, 8.811], [1.327, 5.103, 15.007], [0.444, 3.66, 6.003], [4.423, 2.023, 8.429], [1.805, 4.212, 6.735], [0.62, 0.262, 8.81], [2.714, 6.73, 16.806], [3.784, 10.035, 8.133], [9.432, 7.019, 6.512], [6.34, 7.835, 6.979], [0.48, 2.497, 16.191], [9.668, 5.1, 10.146], [7.11, 8.806, 9.884], [0.179, 4.376, 12.501], [8.34, 2.939, 5.405], [7.462, 1.465, 7.746], [3.308, 9.038, 16.181], [3.751, 0.715, 10.563], [4.165, 3.724, 11.952], [9.371, 4.823, 11.74], [4.037, 7.738, 16.835], [3.541, 6.37, 7.157], [8.438, 3.956, 7.489], [7.825, 10.265, 9.58], [2.795, 9.296, 5.835], [6.992, 2.837, 11.362], [5.598, 9.187, 6.415], [0.337, 8.483, 12.376], [0.24, 7.899, 5.968], [1.44, 9.374, 11.618], [7.707, 3.128, 23.577], [0.16, 7.623, 14.958], [2.155, 6.808, 21.541], [4.597, 4.623, 13.23], [7.707, 10.129, 23.578], [3.868, 1.374, 24.074], [0.656, 7.918, 18.051], [1.203, 6.623, 25.169], [7.751, 1.376, 25.534], [10.235, 6.625, 23.775], [10.234, 3.125, 23.777], [7.398, 3.148, 21.408], [2.498, 4.874, 25.545], [1.204, 3.123, 25.17], [7.101, 4.871, 20.288], [5.335, 3.238, 20.647], [8.701, 1.31, 16.963], [7.75, 4.876, 25.532], [6.458, 3.123, 25.164], [3.618, 8.355, 21.981], [9.121, 4.874, 24.062], [2.378, 2.973, 21.319], [4.991, 4.962, 19.732], [7.6, 10.102, 21.406], [0.057, 1.374, 25.59], [8.435, 6.98, 19.703], [6.211, 9.978, 19.683], [5.311, 1.373, 25.595], [5.794, 5.053, 17.907], [3.145, 4.676, 18.821], [1.204, 10.123, 25.17], [0.056, 4.875, 25.591], [2.457, 6.627, 23.588], [0.515, 1.317, 18.405], [1.793, 6.15, 18.554], [8.76, 4.902, 21.97], [4.876, 8.403, 20.196], [10.233, 10.123, 23.779], [3.11, 7.096, 19.829], [3.672, 1.361, 21.96], [4.982, 10.124, 23.782], [6.457, 6.623, 25.163], [2.498, 1.377, 25.547], [5.31, 8.373, 25.595], [4.949, 1.269, 19.987], [9.121, 1.374, 24.062], [8.904, 1.397, 21.933], [2.456, 3.128, 23.587], [7.708, 6.628, 23.577], [7.465, 6.658, 21.436], [5.451, 6.526, 20.821], [2.498, 8.376, 25.544], [3.87, 8.373, 24.073], [8.708, 5.32, 17.327], [1.204, 8.587, 16.256], [5.31, 4.874, 25.595], [7.75, 8.375, 25.532], [8.927, 10.247, 19.744], [2.432, 10.144, 21.544], [10.089, 1.629, 20.221], [0.056, 8.372, 25.592], [4.982, 3.124, 23.782], [7.439, 7.273, 14.507], [6.458, 10.122, 25.164], [9.121, 8.374, 24.062], [1.129, 8.623, 21.342], [6.431, 1.269, 21.453], [8.896, 8.372, 21.909], [4.982, 6.623, 23.78], [3.868, 4.873, 24.074], [2.456, 10.13, 23.588], [0.618, 6.238, 20.264], [6.388, 8.509, 21.645], [4.906, 7.858, 18.174], [7.04, 6.465, 16.685], [0.643, 3.398, 20.417], [8.552, 2.852, 19.768], [9.282, 4.924, 19.445], [7.3, 0.016, 17.888], [6.698, 1.388, 11.984], [5.796, 1.627, 18.119], [2.179, 2.983, 17.804], [6.701, 4.676, 15.287], [1.942, 0.23, 12.445], [1.129, 1.131, 21.439], [3.417, 5.238, 15.033], [10.155, 4.422, 16.046], [3.659, 10.07, 19.96], [3.746, 3.489, 16.292], [3.129, 4.884, 21.735], [6.869, 8.97, 16.554], [8.736, 8.246, 12.851], [0.776, 6.312, 13.35], [0.33, 10.32, 16.247], [7.143, 9.708, 13.186], [5.777, 3.356, 16.752], [3.126, 2.206, 19.573], [5.909, 8.729, 14.682], [10.024, 8.32, 19.971], [0.668, 4.608, 17.896], [6.657, 5.628, 13.414], [4.94, 6.962, 15.7]]}, "structure_after_r2SCAN": {"cell_angstrom": [10.5, 10.5, 31.0], "elements": "O O O O O O Si O Si Si Si O O O O O Si Si Si O O O O O O Si Si Si O O O Si O O O O Si O O O O Si O O O O Si Si O O Si Si O O Si O O O O O Si Si Si Si O O O Si O O O Si O O Hf O O Hf O Hf O O O Hf O Hf O O O O Hf O Hf Hf Hf Hf O O O O O O Hf O O O Hf O Hf O O O O Hf O O Hf Hf O O O Hf O O Hf O Hf O O O Hf Hf O O O Hf Hf O O O O Hf O O O O Tm O O Tm Tm O O Tm O O O Tm Tm O O O O Tm Tm O O Tm O Tm Tm O Tm O", "tags": "101110011011010001010010011000100001011110010000100011110011111001010101211122122221221112212111211211222111121122221212211221122111221221112221111111111111111111111111111111", "positions_angstrom": [[7.859, 2.566, 10.058], [5.072, 6.774, 6.702], [2.944, 4.199, 10.748], [8.81, 6.16, 12.551], [2.846, 8.633, 11.419], [7.881, 7.636, 6.365], [1.552, 8.604, 6.708], [5.808, 9.527, 10.711], [3.022, 5.581, 9.892], [4.148, 9.952, 6.54], [6.056, 10.412, 12.05], [2.704, 6.674, 13.106], [2.979, 3.093, 6.61], [4.603, 10.501, 12.874], [3.766, 5.393, 8.432], [9.77, 1.144, 8.797], [4.413, 2.364, 6.841], [9.972, 1.237, 16.543], [8.202, 1.289, 9.201], [4.042, 6.514, 10.715], [1.189, 4.68, 8.191], [5.832, 3.13, 6.533], [3.472, 2.357, 12.548], [2.469, 7.542, 7.572], [9.342, 5.638, 5.644], [3.701, 7.391, 12.041], [3.348, 0.809, 12.13], [9.357, 4.074, 6.091], [6.7, 7.83, 8.557], [0.802, 9.751, 7.571], [1.504, 6.278, 9.968], [0.252, 5.694, 9.052], [4.373, 0.968, 5.993], [9.897, 6.681, 8.052], [2.63, 5.498, 6.109], [5.116, 7.582, 12.774], [3.447, 0.871, 8.994], [7.706, 4.054, 11.989], [0.763, 9.874, 10.162], [5.406, 3.499, 10.941], [7.93, 8.027, 10.965], [7.42, 2.819, 6.813], [1.883, 1.278, 8.811], [1.169, 5.148, 14.831], [0.444, 3.66, 6.003], [4.423, 2.023, 8.429], [1.805, 4.212, 6.735], [0.62, 0.262, 8.81], [2.419, 6.834, 16.513], [3.784, 10.035, 8.133], [9.432, 7.019, 6.512], [6.34, 7.835, 6.979], [0.18, 2.514, 15.826], [9.634, 5.106, 10.111], [7.082, 8.82, 9.893], [-0.074, 4.265, 12.504], [8.34, 2.939, 5.405], [7.462, 1.465, 7.746], [3.062, 9.13, 15.897], [3.727, 0.729, 10.562], [4.043, 3.705, 11.844], [9.202, 4.821, 11.678], [3.752, 7.814, 16.565], [3.541, 6.37, 7.157], [8.438, 3.956, 7.489], [7.834, 10.267, 9.588], [2.795, 9.296, 5.835], [6.841, 2.869, 11.253], [5.598, 9.187, 6.415], [0.306, 8.447, 12.271], [0.24, 7.899, 5.968], [1.397, 9.368, 11.563], [7.238, 3.177, 23.227], [-0.148, 7.639, 14.685], [1.728, 6.854, 21.184], [4.468, 4.679, 13.047], [7.238, 10.178, 23.227], [3.4, 1.423, 23.724], [0.312, 7.978, 17.702], [0.734, 6.672, 24.819], [7.282, 1.425, 25.184], [9.766, 6.674, 23.425], [9.766, 3.174, 23.427], [6.968, 3.187, 21.059], [2.029, 4.923, 25.195], [0.735, 3.172, 24.82], [6.69, 4.907, 19.949], [4.914, 3.287, 20.303], [8.366, 1.351, 16.562], [7.282, 4.925, 25.182], [5.989, 3.172, 24.814], [3.177, 8.403, 21.639], [8.652, 4.924, 23.712], [1.944, 3.017, 20.966], [4.604, 5.016, 19.384], [7.172, 10.142, 21.078], [-0.412, 1.423, 25.24], [8.008, 7.008, 19.302], [5.808, 10.02, 19.39], [4.842, 1.422, 25.245], [5.45, 5.085, 17.582], [2.793, 4.725, 18.426], [0.735, 10.172, 24.82], [-0.412, 4.924, 25.241], [1.988, 6.676, 23.238], [0.124, 1.35, 18.06], [1.42, 6.18, 18.198], [8.341, 4.949, 21.614], [4.472, 8.446, 19.907], [9.764, 10.172, 23.428], [2.715, 7.121, 19.492], [3.237, 1.408, 21.61], [4.513, 10.173, 23.432], [5.989, 6.672, 24.813], [2.029, 1.426, 25.196], [4.842, 8.422, 25.245], [4.534, 1.312, 19.662], [8.652, 1.423, 23.712], [8.475, 1.44, 21.58], [1.987, 3.177, 23.236], [7.239, 6.677, 23.227], [7.059, 6.695, 21.079], [5.046, 6.56, 20.517], [2.03, 8.425, 25.194], [3.401, 8.422, 23.722], [8.4, 5.274, 17.03], [0.932, 8.636, 15.953], [4.842, 4.923, 25.245], [7.281, 8.424, 25.181], [8.528, 10.305, 19.391], [2.0, 10.191, 21.193], [9.677, 1.668, 19.872], [-0.412, 8.422, 25.242], [4.513, 3.173, 23.432], [7.251, 7.346, 14.394], [5.989, 10.172, 24.814], [8.652, 8.423, 23.711], [0.713, 8.674, 20.95], [6.003, 1.316, 21.127], [8.474, 8.412, 21.538], [4.513, 6.672, 23.43], [3.4, 4.922, 23.723], [1.987, 10.179, 23.238], [0.211, 6.289, 19.887], [5.97, 8.546, 21.346], [4.597, 7.87, 17.919], [6.785, 6.544, 16.536], [0.204, 3.455, 20.07], [8.127, 2.87, 19.413], [8.947, 4.922, 19.138], [7.002, 0.098, 17.665], [6.579, 1.454, 11.953], [5.456, 1.666, 17.836], [1.884, 3.018, 17.405], [6.486, 4.752, 15.038], [1.883, 0.202, 12.434], [0.705, 1.183, 21.085], [3.265, 5.286, 14.867], [9.851, 4.45, 15.675], [3.248, 10.107, 19.623], [3.544, 3.468, 15.995], [2.686, 4.929, 21.381], [6.616, 8.995, 16.408], [8.688, 8.292, 12.965], [0.645, 6.284, 13.14], [0.019, 10.348, 15.887], [7.073, 9.773, 13.12], [5.589, 3.367, 16.447], [2.712, 2.254, 19.227], [5.679, 8.83, 14.529], [9.609, 8.353, 19.591], [0.338, 4.624, 17.545], [6.492, 5.752, 13.217], [4.697, 7.031, 15.473]]}, "notes_on_the_results": {"known_limit": "Where our DFT code holds a lanthanide's 4f shell in the core, it uses pslibrary's PAW files with an added f projector. That projector was set by agreement with VASP, so a repeat in VASP isn't wholly independent. "}, "run_times": ["melt and quench of 2 cells with the learned potential PET-MAD, 64 runs (174 atoms): 3,238 to 5,021 s each on 4 vCPUs (AMD EPYC).", "r²SCAN relaxation in our DFT code, 128 runs (174 atoms): 156 to 1,093 s each on 16 vCPUs (AMD EPYC, Intel Xeon).", "HSE06 single point in our DFT code, 4 runs (174 atoms): 609 to 1,750 s each on 16 vCPUs (AMD EPYC, Intel Xeon)."]}